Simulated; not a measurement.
{"material": "amorphous SiO₂/largely crystalline HfO₂ with an oxide layer of Li", "family": "dipole layers between amorphous silica and largely crystalline hafnia", "design": {"dopant": "Li", "codopant": null, "share": 50}, "added_cations_1e14_per_cm2": {"Li": 7.26}, "method": "Learned potentials made this structure. NEP89 quenched the two films, and PET-MAD relaxed them, and then, with every mass set to 25 u, melted the middle of the stack at 5000 K, held it at 3200 K for 4.5 ps, cooled it to 1400 K in 9 ps and then to 100 K, and relaxed it. r²SCAN at 500 eV (PAW, Γ point, dipole correction) then relaxed it for up to 12 steps, towards 0.12 eV/Å. Atoms tagged 0 stayed where the potentials put them, and those tagged 2 moved as one body. The undoped stacks' and crystalline oxides' values were calculated beforehand in the DFT code, with the same PAW files. A threshold shift is the vacuum step of a blank, which is the same stack with a layer of HfO₂, less this stack's.", "check_against_measurements": "This method missed its check: for six elements, differences between mean shifts were 0.32 V off, where 0.25 was allowed and predicting no change gives 0.44. That supports a large change's direction, and not its size. The other quantities are unchecked. No measured shift was compared for Li.", "limits": "There is no silicon channel, gate metal or fixed charge, and the layer was put at the interface by hand. The potentials have no explicit long-range electrostatics. PET-MAD's energies favour large dipoles more than r²SCAN's do, so it probably exaggerates differences between layers. The slab's free faces can set its gap. The melt's height is fixed by an assumed volume for each oxide, which the added thickness mostly repeats.", "note": "This is one small glass. Its step scatters from glass to glass by 0.6 to 1.2 V, depending on the layer, so only the mean of many is a prediction. A state's shares are as the DFT code divides it among the atoms, and another division would give other shares.", "zero_of_the_shifts": "The blank only adds HfO₂ to HfO₂, which should shift nothing, yet its vacuum step lies 0.26 ± 0.05 V from that of the stack with no layer, for an unknown cause. So the zero of these shifts is unsure by about that much, and those from the blank were mostly more negative than the measured ones.", "threshold_shift_of_all_cells_V": {"mean": -0.852, "standard_error": 0.079, "cells": 126, "mean_from_the_stack_with_no_layer": -0.586}, "r2SCAN": {"vacuum_step_hafnia_less_silica_eV": -1.279, "slab_gap_eV": 4.037, "highest_filled_state_shares": {"O": 0.94, "Si": 0.0, "Hf": 0.04, "Li": 0.02}, "lowest_empty_state_shares": {"O": 0.4, "Si": 0.0, "Hf": 0.6, "Li": 0.0}, "threshold_shift_V": -0.411, "largest_force_left_eV_per_angstrom": 0.084, "dopants": {"Li": {"effective_coordination_number": 3.49, "oxygen_bond_angstrom": 2.043, "share_of_its_oxygens_on_Si": 0.68, "share_of_its_oxygens_on_Hf": 0.53}}, "Si_O_Si_bridges": 40, "oxygens_on_one_Si": 16, "O_O_bonds": 0}, "structure_from_the_learned_potentials": {"cell_angstrom": [10.5, 10.5, 27.0], "elements": "O O O O O O O O O Si O O Si Si O Si Si Si O O O O O O O Si O O O O O Si O O O O O O O O O O Si Si Si O Si O O O Si O O O Si Si O O Si Si Si O Si O Si Si O O Si O Si Si O Hf O O O O O O O Hf Hf O O O Hf Hf O Hf O O O Hf Hf O Hf O O O Hf O O O O O O Hf O O O O Hf O O Hf O Hf Hf O O O O Hf O Hf O O O O O Hf O Hf Hf O Hf Hf O Hf O Hf O O Li O O Li O Li Li Li Li Li Li O", "tags": "100100010010101110101101110110001101111000110010000000101110111110110000222121121221112121122211111112121211212221111122122112111222221221222122111111111111", "positions_angstrom": [[2.582, 2.138, 10.276], [7.977, 2.748, 6.733], [0.426, 9.484, 7.316], [9.172, 0.201, 14.514], [2.584, 2.646, 5.606], [4.185, 0.449, 6.067], [9.515, 9.741, 5.129], [1.62, 5.701, 9.778], [2.039, 4.202, 7.632], [7.746, 1.691, 7.929], [3.191, 3.882, 12.134], [6.371, 1.012, 7.472], [2.412, 0.836, 9.337], [0.568, 9.525, 5.689], [6.738, 8.621, 15.017], [5.216, 4.712, 9.504], [1.612, 6.691, 11.126], [9.56, 9.828, 8.103], [5.973, 0.552, 10.055], [1.297, 8.131, 5.192], [8.479, 6.121, 10.014], [3.542, 10.226, 9.692], [8.597, 4.931, 5.492], [4.438, 1.499, 12.054], [7.616, 2.332, 9.371], [3.016, 2.288, 11.855], [0.085, 3.268, 6.104], [8.288, 7.708, 13.075], [5.156, 5.325, 11.034], [8.351, 9.051, 7.348], [9.152, 0.88, 7.933], [5.559, 10.349, 6.725], [3.04, 6.546, 11.926], [7.112, 6.016, 14.736], [2.138, 6.81, 7.368], [1.0, 0.185, 9.788], [9.598, 9.066, 9.537], [6.916, 2.627, 11.691], [1.599, 8.218, 10.514], [9.245, 4.48, 8.076], [2.243, 1.184, 7.758], [7.773, 6.522, 7.443], [7.835, 7.502, 14.596], [7.676, 0.777, 14.482], [9.147, 3.828, 6.567], [1.614, 5.299, 5.309], [4.065, 5.251, 12.295], [8.038, 7.598, 5.106], [1.598, 0.23, 5.356], [6.657, 4.666, 8.703], [1.607, 3.85, 6.114], [4.051, 5.562, 8.626], [10.165, 6.702, 6.472], [6.602, 9.758, 5.585], [6.282, 2.12, 10.288], [1.216, 6.734, 6.032], [9.536, 1.872, 12.223], [6.646, 0.275, 13.305], [5.108, 9.748, 9.566], [2.69, 1.112, 6.189], [8.294, 2.814, 12.513], [4.294, 9.658, 13.31], [0.429, 9.341, 10.451], [5.578, 8.567, 10.537], [4.96, 0.622, 13.36], [8.066, 5.465, 8.623], [5.071, 3.088, 9.755], [1.764, 0.235, 16.33], [8.619, 6.443, 6.07], [5.19, 9.317, 7.957], [2.451, 5.576, 8.38], [8.099, 9.102, 5.736], [5.369, 3.887, 20.076], [3.9, 7.388, 21.464], [2.604, 2.141, 21.839], [4.01, 5.62, 17.762], [5.046, 9.137, 21.889], [6.483, 6.817, 17.141], [9.276, 9.418, 17.453], [7.899, 3.889, 19.886], [9.832, 4.334, 15.914], [6.486, 5.637, 20.367], [1.235, 2.14, 20.364], [3.992, 8.781, 18.107], [1.204, 2.721, 18.131], [1.354, 7.456, 16.246], [1.236, 9.139, 20.362], [0.468, 9.236, 16.277], [10.297, 2.137, 21.89], [3.046, 0.107, 17.799], [0.932, 9.367, 14.26], [2.605, 9.142, 21.836], [2.603, 5.643, 21.838], [3.899, 0.387, 21.466], [8.119, 4.297, 14.962], [9.177, 5.805, 18.013], [2.884, 3.868, 17.805], [3.972, 3.796, 16.072], [3.802, 2.053, 17.941], [6.523, 3.874, 16.079], [5.483, 8.723, 16.66], [2.65, 7.389, 19.879], [1.476, 9.079, 18.247], [5.044, 5.637, 21.889], [4.862, 1.661, 14.566], [7.854, 5.64, 21.843], [6.475, 1.874, 18.241], [5.294, 2.121, 16.476], [0.119, 3.89, 20.077], [6.817, 9.203, 18.192], [0.12, 7.39, 20.076], [10.298, 9.139, 21.889], [9.15, 7.389, 21.469], [8.567, 4.368, 12.895], [9.154, 2.178, 17.72], [5.106, 5.52, 15.811], [9.064, 7.474, 15.7], [0.272, 0.497, 13.224], [3.898, 3.887, 21.467], [7.9, 0.389, 19.885], [1.896, 1.569, 12.781], [7.856, 2.141, 21.844], [7.901, 7.388, 19.885], [10.017, 3.912, 17.908], [1.395, 5.414, 18.166], [6.487, 2.139, 20.369], [4.114, 7.394, 15.903], [7.103, 0.832, 15.982], [7.836, 2.397, 14.099], [2.649, 0.389, 19.88], [5.371, 0.389, 20.077], [9.152, 0.388, 21.468], [0.121, 0.389, 20.073], [1.235, 5.641, 20.363], [2.738, 7.234, 17.687], [5.046, 2.138, 21.894], [6.487, 9.139, 20.366], [8.03, 0.609, 17.822], [5.373, 7.388, 20.076], [9.149, 3.888, 21.471], [7.855, 9.141, 21.842], [8.255, 7.514, 17.74], [2.647, 3.889, 19.883], [10.297, 5.639, 21.892], [2.898, 9.017, 14.414], [4.677, 0.075, 16.559], [10.358, 9.602, 11.908], [7.41, 7.805, 10.084], [4.637, 5.451, 13.773], [8.782, 6.131, 12.026], [10.464, 6.186, 16.229], [4.059, 8.474, 11.776], [10.225, 8.03, 13.059], [6.594, 8.92, 12.804], [10.207, 5.292, 10.222], [0.266, 6.398, 11.89]]}, "structure_after_r2SCAN": {"cell_angstrom": [10.5, 10.5, 27.0], "elements": "O O O O O O O O O Si O O Si Si O Si Si Si O O O O O O O Si O O O O O Si O O O O O O O O O O Si Si Si O Si O O O Si O O O Si Si O O Si Si Si O Si O Si Si O O Si O Si Si O Hf O O O O O O O Hf Hf O O O Hf Hf O Hf O O O Hf Hf O Hf O O O Hf O O O O O O Hf O O O O Hf O O Hf O Hf Hf O O O O Hf O Hf O O O O O Hf O Hf Hf O Hf Hf O Hf O Hf O O Li O O Li O Li Li Li Li Li Li O", "tags": "100100010010101110101101110110001101111000110010000000101110111110110000222121121221112121122211111112121211212221111122122112111222221221222122111111111111", "positions_angstrom": [[2.443, 2.177, 10.22], [7.977, 2.748, 6.733], [0.426, 9.484, 7.316], [8.88, 0.096, 14.551], [2.584, 2.646, 5.606], [4.185, 0.449, 6.067], [9.515, 9.741, 5.129], [1.568, 5.749, 9.745], [2.039, 4.202, 7.632], [7.746, 1.691, 7.929], [3.055, 3.875, 12.084], [6.371, 1.012, 7.472], [2.354, 0.839, 9.326], [0.568, 9.525, 5.689], [6.356, 8.585, 14.866], [5.202, 4.686, 9.476], [1.506, 6.698, 11.114], [9.56, 9.828, 8.103], [5.931, 0.518, 10.027], [1.297, 8.131, 5.192], [8.447, 6.076, 10.042], [3.482, 10.225, 9.678], [8.597, 4.931, 5.492], [4.233, 1.437, 11.91], [7.586, 2.314, 9.379], [2.841, 2.286, 11.804], [0.085, 3.268, 6.104], [7.97, 7.692, 12.904], [5.087, 5.268, 11.019], [8.351, 9.051, 7.348], [9.152, 0.88, 7.933], [5.559, 10.349, 6.725], [2.941, 6.537, 11.88], [6.874, 6.034, 14.678], [2.138, 6.81, 7.368], [0.946, 0.186, 9.755], [9.586, 9.037, 9.521], [6.749, 2.574, 11.674], [1.524, 8.277, 10.649], [9.245, 4.48, 8.076], [2.243, 1.184, 7.758], [7.773, 6.522, 7.443], [7.511, 7.528, 14.437], [7.374, 0.684, 14.422], [9.147, 3.828, 6.567], [1.614, 5.299, 5.309], [3.944, 5.232, 12.227], [8.038, 7.598, 5.106], [1.598, 0.23, 5.356], [6.657, 4.666, 8.703], [1.607, 3.85, 6.114], [4.051, 5.562, 8.626], [10.165, 6.702, 6.472], [6.602, 9.758, 5.585], [6.213, 2.087, 10.234], [1.216, 6.734, 6.032], [9.369, 1.848, 12.312], [6.378, 0.236, 13.2], [5.047, 9.73, 9.561], [2.69, 1.112, 6.189], [8.095, 2.754, 12.542], [4.016, 9.649, 13.254], [0.343, 9.4, 10.486], [5.416, 8.565, 10.598], [4.701, 0.611, 13.256], [8.066, 5.465, 8.623], [5.025, 3.059, 9.659], [1.078, 0.39, 16.096], [8.619, 6.443, 6.07], [5.19, 9.317, 7.957], [2.451, 5.576, 8.38], [8.099, 9.102, 5.736], [4.807, 3.97, 19.878], [3.337, 7.471, 21.266], [2.042, 2.224, 21.641], [3.487, 5.68, 17.617], [4.484, 9.22, 21.691], [5.939, 6.876, 17.013], [8.747, 9.459, 17.385], [7.337, 3.972, 19.688], [9.459, 4.413, 15.781], [5.924, 5.72, 20.169], [0.673, 2.223, 20.166], [3.454, 8.91, 17.87], [0.657, 2.755, 17.982], [0.892, 7.502, 16.107], [0.674, 9.222, 20.164], [-0.1, 9.246, 16.104], [9.735, 2.22, 21.692], [2.422, 0.221, 17.542], [0.638, 9.243, 14.144], [2.043, 9.225, 21.638], [2.041, 5.726, 21.64], [3.337, 0.47, 21.268], [7.728, 4.274, 14.904], [8.61, 5.861, 17.835], [2.333, 3.937, 17.609], [3.507, 3.873, 15.918], [3.242, 2.123, 17.741], [6.068, 3.909, 15.974], [4.972, 8.881, 16.42], [2.087, 7.472, 19.681], [0.928, 9.187, 18.033], [4.482, 5.72, 21.691], [4.585, 1.749, 14.369], [7.292, 5.723, 21.645], [5.942, 1.914, 18.041], [4.79, 2.192, 16.313], [-0.443, 3.973, 19.879], [6.251, 9.28, 17.996], [-0.442, 7.473, 19.878], [9.736, 9.222, 21.691], [8.588, 7.472, 21.271], [8.306, 4.318, 12.899], [8.567, 2.288, 17.419], [4.708, 5.577, 15.749], [8.716, 7.618, 15.565], [0.124, 0.52, 13.329], [3.336, 3.97, 21.269], [7.337, 0.472, 19.687], [1.722, 1.574, 12.738], [7.294, 2.224, 21.646], [7.339, 7.471, 19.687], [9.478, 3.976, 17.754], [0.84, 5.473, 17.979], [5.925, 2.222, 20.171], [3.655, 7.469, 15.7], [6.607, 0.682, 15.84], [7.588, 2.312, 14.106], [2.087, 0.472, 19.682], [4.809, 0.472, 19.879], [8.59, 0.471, 21.27], [-0.442, 0.472, 19.875], [0.672, 5.724, 20.165], [2.266, 7.324, 17.515], [4.484, 2.221, 21.696], [5.925, 9.222, 20.168], [7.538, 0.654, 17.656], [4.811, 7.471, 19.878], [8.587, 3.971, 21.273], [7.293, 9.224, 21.644], [7.717, 7.584, 17.574], [2.085, 3.972, 19.684], [9.734, 5.722, 21.694], [2.597, 8.68, 14.294], [4.042, 0.171, 16.286], [10.198, 9.743, 11.887], [7.251, 7.655, 10.526], [4.471, 5.462, 13.708], [8.696, 6.009, 12.027], [10.054, 6.227, 16.161], [3.672, 8.597, 11.605], [9.988, 8.088, 12.974], [6.082, 8.896, 12.674], [10.168, 5.244, 10.2], [0.152, 6.36, 11.846]]}, "run_times": ["melt and quench of 2 cells with the learned potential PET-MAD, 64 runs (156 atoms): 1,979 to 5,468 s each on 4 vCPUs (AMD EPYC, Intel Xeon).", "r²SCAN relaxation, 126 runs (156 atoms): 79 to 797 s each on 16 vCPUs (AMD EPYC, Intel Xeon).", "HSE06 single point, 4 runs (156 atoms): 360 to 636 s each on 16 vCPUs (AMD EPYC, Intel Xeon)."]}